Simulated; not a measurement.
{"formula": "(NH4)2ReCl6", "space_group": "Fm-3m", "property": "band gap", "method": {"name": "HSE06, without phonons or spin–orbit coupling", "program": "dft", "known_error": "In our one test on a magnet of a 4d or 5d metal HSE06's gap was about 2 eV wider than the measured one, and in 44 magnetic insulators of 3d metals it missed by 0.7 eV on average."}, "notes": ["Whether the gap is direct is judged in the zone of the magnetic cell, which is twice as large as the crystal's primitive cell and folds its bands.", "Excitations within a partly filled d shell can absorb light far below this gap.", "Spin–orbit coupling, which is left out, may change this gap.", "The remaining notes are on the crystal's structure and ground state.", "The magnetic orders were compared without spin–orbit coupling, which is strong on Re, and can change which is lowest.", "r²SCAN+rVV10 can choose the wrong magnetic order, or give one to a crystal that really has none."], "structure": {"cell": {"a": 9.774}, "sites": [["N", "8c", 0.25, 0.25, 0.25], ["H", "32f", 0.3106, 0.3106, 0.3106], ["Re", "4a", 0, 0, 0], ["Cl", "24e", 0.2416, 0, 0]], "relaxed_in": "r²SCAN+rVV10", "starting_structure": "a calculated one from the Materials Project"}, "values": {"band_gap_eV": 2.74, "gap_type": "indirect", "least_direct_gap_eV": 2.98, "band_gap_with_spin_orbit_eV": null}, "ground_state": {"method": "r²SCAN+rVV10", "program": "dft", "energy_above_hull_meV_per_atom": 0, "band_gap_eV": 1.65, "band_gap_with_spin_orbit_eV": 1.65, "magnetic_order": "antiferromagnetic"}, "notes_on_the_results": {"notes": ["HSE06 with spin–orbit coupling isn't set up here for magnets. The change that the coupling makes in r²SCAN+rVV10 would leave a gap of 2.73 eV, but what it does to this partly filled shell there needn't hold in HSE06."]}, "run_times": {"this_property": ["HSE06 single point with band energies (34 atoms, 3×3×3 k-mesh, bands at 7 k-points, spin-polarised): 41 s on 16 vCPUs (AMD EPYC)."]}}